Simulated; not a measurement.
{"formula": "FeNi6Sb", "space_group": "P4/mmm", "property": "magnetic ground state among collinear orders", "method": {"name": "r²SCAN", "program": "dft", "known_error": "On metals of V to Ni other than oxides and halides in our tests, it told rightly whether a magnet has a net moment or is an antiferromagnet in 82 of 96, made strong magnets' net moments 14% too large on average, and gave moments to 13 of 22 that have no magnetic order. Its competing phases and elements may have used any of our builds. Put on one zero, their energies agreed within 0.13 meV per atom in nine of ten, but about one magnetic run in fifty ended in another state."}, "notes": ["The moments are spins alone, and a site's is that within a sphere whose radius is about 0.4 of its atom's shortest bond.", "A label such as Ni1 counts that element's sites, in the structure's order.", "The values with spin–orbit coupling rest on a further run, with no atom moved and the spins started along c. All the others leave it out.", "r²SCAN puts the magnetic metals Cr, Fe and Co too low in energy beside many of their compounds, so one that has been made can seem unstable, most of all where that element is among its competing phases.", "Plain r²SCAN's moments in the antiferromagnetic metals that we tested were about right where the measured ones are large, but 1 to 2 μB too high where those are about 2 μB or less. Plain r²SCAN also gives moments, small or large, to many metals that have no magnetic order."], "caution": "Some of these results are doubtful; see the notes after them.", "structure": {"cell": {"a": 3.622, "c": 7.168}, "sites": [["Fe", "1a", 0, 0, 0], ["Ni", "1c", 0.5, 0.5, 0], ["Ni", "1d", 0.5, 0.5, 0.5], ["Ni", "4i", 0, 0.5, 0.2342], ["Sb", "1b", 0, 0, 0.5]], "relaxed_in": "r²SCAN", "starting_structure": "a calculated one from the Alexandria database"}, "values": {"magnetic_order": "antiferromagnetic", "kind_of_order_is_decided_in_this_method": false, "net_moment_μB_per_formula_unit": 0.0, "site_moments_μB": {"Fe": [3.25, -3.25], "Ni1": [0.79, -0.79], "Ni3": [0.56, -0.56]}, "with_spin_orbit": {"sizes_of_spin_moments_μB": {"Fe": 3.25, "Ni": {"from": 0.0, "to": 0.77}}}, "without_it_on_the_same_k_points": {"sizes_of_spin_moments_μB": {"Fe": 3.25, "Ni": {"from": 0.0, "to": 0.78}}}, "list_of_orders": [{"order": "the ground state's order (spins opposed in none of the Fe–Fe pairs at 3.62 Å and all at 7.17 Å)", "energy_meV_per_magnetic_atom": -3.5}, {"order": "spins opposed in none of the Fe–Fe pairs at 3.62 Å and half at 7.17 Å", "energy_meV_per_magnetic_atom": -2.2}, {"order": "parallel spins", "energy_meV_per_magnetic_atom": 0}, {"order": "spins opposed in half of the Fe–Fe pairs at 3.62 Å and all at 7.17 Å", "energy_meV_per_magnetic_atom": 51}, {"order": "spins opposed in all of the Fe–Fe pairs at 3.62 Å and all at 7.17 Å", "energy_meV_per_magnetic_atom": 54}]}, "ground_state": {"method": "r²SCAN", "program": "dft", "energy_above_hull_meV_per_atom": 36}, "notes_on_the_results": {"notes": ["By their coarse meshes of k-points, the list's energies can be several meV off.", "The magnetic order is undecided, since the lowest states are too close to rank with confidence. One of them has a net moment of 6.1 μB per formula unit, and the values are for another. Spins are parallel out to 3.62 Å, and opposed in all of the Ni3–Ni3 pairs at 3.81 Å and in none at 4.22 Å. The spins form (001) layers 1.7 to 3.8 Å apart, three up and three down.", "This is the lowest state found from nine collinear starts. The list's distances and energies, per magnetic atom, are from rougher runs with fewer k-points, on the structure relaxed from parallel spins. With the full k-points, and relaxed only where that promised a gain, this state lies 2.6 meV per magnetic atom below parallel spins. Relaxing this order promised next to no gain, so its structure is the one to which the parallel start relaxed. The list leaves out further states, from +52 up. The atoms that count as magnetic here are all of the Fe and 5/6 of the Ni."]}}